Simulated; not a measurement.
{"formula": "YCu2GaSi", "space_group": "I4mm", "property": "electric field gradients and quadrupole couplings", "method": {"name": "r²SCAN", "program": "dft", "known_error": "In our tests on 74 crystals, 83 quadrupole couplings of various elements lay typically 10% from the measured ones, and within 25% four times in five, though small ones can be far off."}, "notes": ["The gradients are for atoms at rest. Vzz is the tensor's principal value of largest size. A coupling is the size of eQVzz/h, for the isotope's tabulated quadrupole moment Q (Stone, IAEA, INDC(NDS)-0833, 2021)."], "caution": "Some of these results are doubtful; see the notes after them.", "values": {"sites": {"Y": {"Vzz_1e21_V_per_m2": 1.95, "asymmetry": 0.0}, "Cu": {"Vzz_1e21_V_per_m2": 0.78, "asymmetry": 0.65, "Vzz_axis": "at right angles to c", "isotope": "63Cu", "quadrupole_coupling_size_MHz": 4.14, "highest_NQR_line_MHz": 2.21}, "Ga": {"Vzz_1e21_V_per_m2": 0.66, "asymmetry": 0.0, "isotope": "69Ga", "quadrupole_coupling_size_MHz": 2.74, "highest_NQR_line_MHz": 1.37}, "Si": {"Vzz_1e21_V_per_m2": 2.11, "asymmetry": 0.0}}}, "structure": {"cell": {"a": 4.028, "c": 9.99}, "sites": [["Y", "2a", 0, 0, 0], ["Cu", "4b", 0, 0.5, 0.2423], ["Ga", "2a", 0, 0, 0.3785], ["Si", "2a", 0, 0, 0.6208]], "relaxed_in": "r²SCAN", "starting_structure": "a guess, made by putting other elements into another crystal's structure, and relaxing or resizing it with learned potentials"}, "ground_state": {"method": "r²SCAN", "program": "dft", "energy_above_hull_meV_per_atom": 0, "magnetic_order": "none"}, "notes_on_the_results": {"notes": ["At Cu, a coarser mesh of k-points changes the gradient by 6%.", "By Löwdin's projections, Cu's d orbitals hold 9.69 electrons, and dxy + dx²−y² − (dxz + dyz)/2 − dz² is −0.02, with z along the axis of Vzz. These counts move charge from anions to cations, so they compare only between sites with like neighbours, and to about 0.03 electron. A positive imbalance makes Vzz more positive, but uneven p orbitals, which aren't counted, often outweigh it.", "At Y, Ga and Si, a coarser mesh of k-points may change the gradient by up to a quarter, or by 0.04 × 10²¹ V/m² where it is small."]}, "run_times": {"this_property": ["r²SCAN single point with electric field gradients, 2 runs (5 atoms): 23 s (2,304 k-points) and 36 s (4,800 k-points) on 4 vCPUs (AMD EPYC).", "r²SCAN single point (5 atoms, 1,125 k-points): 20 s on 4 vCPUs (AMD EPYC).", "Together these used 5.3 vCPU-minutes."]}}